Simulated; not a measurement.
{"reaction": "Si(tBu)4 → Si(tBu)3 + tBu", "what": "Loss of tBu from tetrakis(tert-butyl)silane as a radical, in the gas", "ligands": {"tBu": "tert-butyl"}, "about": "Each species is calculated as one uncharged molecule in vacuum, in its lowest form found, whatever its form in a real solid, liquid or vapour. Molecules are chosen to fill series, and some have never been made.", "series": ["Loss of tBu from M(tBu)4 as a radical, in the gas", "Loss of X from SiX4 as a radical, in the gas", "Loss of tBu from Si(tBu)Z3 as a radical, in the gas"], "method": {"program": "The DFT code, in Gaussian basis sets, with all electrons and scalar relativity (X2C).", "structures": "Shapes, conformers and spins were searched with the learned potential OrbMol-v2. The lowest few of each spin were then relaxed in PBE0-D3(BJ), which also gave the harmonic vibrations. That used x2c-TZVPPall on C and H, and the energies' basis on other atoms.", "energies": "Single points on those structures, each with a search for lower electronic states, in x2c-TZVPPall (quadruple zeta from K on) with added diffuse functions, and with no counterpoise correction. Open shells are unrestricted, and so is a singlet where that lowers it. Each species has the spin that is lowest in ωB97M-V, which is the main method. ωB97M(2) is a double hybrid.", "thermal_terms": "An ideal gas at 1 bar, of rigid rotors with PBE0-D3(BJ)'s unscaled harmonic vibrations. The entropy of modes under about 100 cm⁻¹ is damped by Grimme's formula. Only one conformer counts, so entropies and free energies of floppy molecules are rough. All the methods share these terms, and the spin–orbit shift.", "charges_and_bond_orders": "Intrinsic charges and spin populations come from the DFT code's own form of intrinsic atomic orbitals, and bond orders are Wiberg–Mayer indices in similar orbitals.", "spin_orbit_coupling": "Only degenerate radicals' first-order lowering is counted, from their PBE0 orbitals, or for a free atom from the DFT code's built-in PBE atom."}, "check_against_measurements": "On 36 measured main-group bond enthalpies (nearly all to H, halogens or alkyls, and none of them to Ga or In), ωB97M-V is off by a mean of 10 kJ/mol (3.1%), and passes the marks that were set beforehand. Its changes between like molecules are 18% off, and 40 of the 40 clear ones have the right sign. The other methods' mean errors are PBE0-D3(BJ) 4.7% on 39, r²SCAN-D4 5.4% on 39, ωB97M(2) 3.3%, CCSD(T) 3.3% on 38. Cases that the two ωB97M functionals were probably fitted to don't count for those.", "check_of_the_search": "Of 139 random reactions that were searched again, with 2.5 times the effort and other random starts, 0 of 263 species and 2 of 32 saddles came out over 4 kJ/mol lower. The largest fall in a barrier was 41 kJ/mol (13%). The reaction enthalpies moved by a mean of 0.1 kJ/mol (0.04%). That leaves out 1 whose repeat hadn't ended.", "products_less_reactants": {"enthalpy_at_298_K_kJ_per_mol": {"ωB97M-V": 302.2, "PBE0-D3(BJ)": 265.4, "r²SCAN-D4": 245.0, "ωB97M(2)": 299.6}, "agreement": "The 4 values agree on its sign. They span 57 kJ/mol, or 19% of ωB97M-V's.", "its_parts_kJ_per_mol": {"ωB97M-V electronic energy": 319.7, "spin–orbit shift": 0.0, "PBE0-D3(BJ) zero-point energy": -24.0, "heating to 298 K": 6.6}, "PBE0-D3(BJ)_entropy_at_298_K_J_per_mol_K": 257, "ωB97M-V_Gibbs_energy_at_1_bar_kJ_per_mol": {"298 K": 226, "500 K": 176, "700 K": 128}, "D3(BJ)_dispersion's_part_of_PBE0's_value_kJ_per_mol": 43.3}, "the_broken_bond_in_PBE0-D3(BJ)": {"ligand": "tBu", "distances_Å": {"Si–C": 1.96}, "bond_order": 0.85, "relaxed_force_constant_N_per_m": 202, "ligand's_intrinsic_charge_e": -0.24, "ligand's_Bader_charge_e": -0.67, "electronic_energy_to_part_the_unrelaxed_fragments_kJ_per_mol": 362, "their_relaxation_afterwards_kJ_per_mol": {"the rest": -18, "the ligand": -61}}, "ceilings_on_the_rate": {"method": "A rough ceiling, as no path was searched: the equilibrium constant, times the rate at which the two products would rejoin if every collision of hard spheres 5 Å across did so, and at most kT/h. A barrier to rejoining, a change of spin or the need to line up makes the real rate lower, perhaps by powers of ten. It's the forward rate alone, in the high-pressure limit, so a small molecule at a reactor's pressure can be far slower, and a surface far faster. The rates aren't checked against measurements, and an error of 10 kJ/mol changes one 8-fold at 300 °C. The methods share their entropies, whose error can be tenfold too, and isn't in the spread.", "200 °C": {"log10_of_the_rate_per_s": {"ωB97M-V": -10.4, "PBE0-D3(BJ)": -6.3, "r²SCAN-D4": -4.1, "ωB97M(2)": -10.1}, "spread_across_methods_in_powers_of_ten": 6.3, "in_ωB97M-V": {"set_by": "the products' parting", "ΔH_kJ_per_mol": 301, "log10_of_the_prefactor_of_exp(−ΔH/RT)_per_s": 22.9}}, "300 °C": {"log10_of_the_rate_per_s": {"ωB97M-V": -4.7, "PBE0-D3(BJ)": -1.3, "r²SCAN-D4": 0.5, "ωB97M(2)": -4.5}, "spread_across_methods_in_powers_of_ten": 5.2, "in_ωB97M-V": {"set_by": "the products' parting", "ΔH_kJ_per_mol": 300, "log10_of_the_prefactor_of_exp(−ΔH/RT)_per_s": 22.7}}, "400 °C": {"log10_of_the_rate_per_s": {"ωB97M-V": -0.7, "PBE0-D3(BJ)": 2.1, "r²SCAN-D4": 3.7, "ωB97M(2)": -0.5}, "spread_across_methods_in_powers_of_ten": 4.4, "in_ωB97M-V": {"set_by": "the products' parting", "ΔH_kJ_per_mol": 299, "log10_of_the_prefactor_of_exp(−ΔH/RT)_per_s": 22.5}}}, "species": [{"species": "Si(tBu)4", "name": "tetrakis(tert-butyl)silane", "formula": "C16H36Si", "spin": "singlet", "starts_relaxed": {"by the learned potential": 32, "by DFT, until clearly higher": 1}, "in_PBE0-D3(BJ)": {"bonds_to_the_centre": [{"ligand": "tBu", "count": 4, "distances_Å": {"Si–C": 1.96}, "bond_order": 0.85, "relaxed_force_constant_N_per_m": 202, "ligand's_intrinsic_charge_e": -0.24}], "angles_degrees": {"C–Si–C": [109]}, "centre's_charge_e": {"intrinsic": 0.97, "Bader": 2.67}, "dipole_moment_D": 0.0, "highest_filled_level_eV": -7.25, "orbital_gap_eV": 7.04, "zero_point_energy_kJ_per_mol": 1292.1, "entropy_at_298_K_J_per_mol_K": 601, "strongest_harmonic_infrared_bands_[cm⁻¹,km/mol]": [[612, 115], [843, 95], [3026, 606], [3112, 301], [3156, 160]], "atoms_Å": "Si 0.000 0.000 0.000; C 2.007 -1.538 1.444; C 1.871 -0.401 0.423; C 2.669 -0.830 -0.814; C 2.606 0.806 1.018; H 1.613 -1.270 2.423; H 3.071 -1.765 1.579; H 1.518 -2.458 1.126; H 2.645 -0.092 -1.615; H 3.719 -0.965 -0.527; H 2.328 -1.781 -1.223; H 2.713 1.623 0.305; H 3.619 0.497 1.302; H 2.125 1.201 1.911; C -2.243 -1.365 -1.259; C -0.710 -1.381 -1.195; C -0.309 -2.795 -0.755; C -0.213 -1.217 -2.637; H -2.647 -0.400 -1.565; H -2.704 -1.637 -0.311; H -2.572 -2.104 -1.998; H -0.798 -3.521 -1.415; H -0.614 -3.028 0.264; H 0.763 -2.968 -0.833; H 0.873 -1.215 -2.716; H -0.581 -2.059 -3.235; H -0.586 -0.308 -3.106; C -2.412 0.716 1.465; C -1.051 0.036 1.654; C -0.338 0.796 2.780; C -1.338 -1.371 2.193; H -2.979 0.636 2.400; H -2.322 1.778 1.239; H -3.014 0.256 0.682; H -0.082 1.819 2.510; H -1.006 0.846 3.648; H 0.572 0.297 3.110; H -1.859 -1.281 3.153; H -0.435 -1.954 2.368; H -1.987 -1.946 1.533; C 0.052 2.909 0.105; C -0.110 1.747 -0.882; C 0.975 1.929 -1.951; C -1.455 1.960 -1.587; H 0.983 2.864 0.669; H -0.770 2.971 0.817; H 0.058 3.850 -0.457; H 0.957 1.153 -2.715; H 0.813 2.888 -2.457; H 1.978 1.960 -1.527; H -2.309 1.854 -0.919; H -1.483 2.978 -1.993; H -1.599 1.281 -2.427"}}, {"species": "Si(tBu)3", "name": "tris(tert-butyl)silicon", "formula": "C12H27Si", "spin": "doublet", "⟨S²⟩_in_ωB97M-V": 0.751, "starts_relaxed": {"by the learned potential": 32, "by DFT, until clearly higher": 1}, "in_PBE0-D3(BJ)": {"bonds_to_the_centre": [{"ligand": "tBu", "count": 3, "distances_Å": {"Si–C": 1.943}, "bond_order": 0.86, "relaxed_force_constant_N_per_m": 204, "ligand's_intrinsic_charge_e": -0.23}], "angles_degrees": {"C–Si–C": [113]}, "centre's_charge_e": {"intrinsic": 0.68, "Bader": 1.99}, "centre's_intrinsic_spin_population": 0.91, "dipole_moment_D": 0.64, "highest_filled_level_eV": -5.05, "orbital_gap_eV": 3.55, "zero_point_energy_kJ_per_mol": 962.1, "entropy_at_298_K_J_per_mol_K": 544, "strongest_harmonic_infrared_bands_[cm⁻¹,km/mol]": [[610, 53], [836, 64], [3021, 436], [3096, 220], [3133, 112]], "atoms_Å": "Si 0.000 0.000 0.000; C -0.907 1.851 2.027; C -1.418 0.744 1.101; C -2.542 1.322 0.240; C -2.048 -0.368 1.947; H -0.471 2.684 1.473; H -1.742 2.250 2.617; H -0.158 1.490 2.733; H -2.952 0.580 -0.448; H -3.358 1.651 0.893; H -2.225 2.188 -0.342; H -2.883 0.046 2.525; H -1.350 -0.811 2.654; H -2.444 -1.169 1.320; C 0.562 2.539 -1.264; C 0.382 1.053 -1.588; C -0.761 0.894 -2.596; C 1.649 0.559 -2.288; H 1.384 2.712 -0.568; H 0.789 3.090 -2.185; H -0.338 2.983 -0.837; H -0.908 -0.153 -2.869; H -1.710 1.279 -2.228; H -0.516 1.445 -3.512; H 1.781 1.119 -3.222; H 2.548 0.712 -1.691; H 1.585 -0.499 -2.548; C 2.499 0.718 1.265; C 1.589 -0.486 1.008; C 2.376 -1.555 0.241; C 1.221 -1.105 2.357; H 1.995 1.502 1.833; H 2.872 1.162 0.341; H 3.372 0.400 1.847; H 1.765 -2.441 0.055; H 3.241 -1.866 0.838; H 2.751 -1.201 -0.718; H 2.136 -1.444 2.855; H 0.569 -1.973 2.244; H 0.733 -0.397 3.027"}}, {"species": "tBu", "name": "tert-butyl radical", "formula": "C4H9", "smiles": "C[C](C)C", "spin": "doublet", "⟨S²⟩_in_ωB97M-V": 0.754}], "run_times": ["search over shapes, conformers and spins, with the learned potential OrbMol-v2, 3 runs (13 to 53 atoms): 9 to 402 s each on 4 vCPUs (AMD EPYC).", "PBE0-D3(BJ) relaxations and vibrations, in the DFT code (53 atoms): 335 s on 32 vCPUs (AMD EPYC).", "single points in four functionals, with PBE0's charges and bond orders, in the DFT code (53 atoms): 321 s on 32 vCPUs (AMD EPYC).", "PBE0-D3(BJ) relaxations and vibrations, in the DFT code (40 atoms): 411 s on 16 vCPUs (AMD EPYC).", "single points in four functionals, with PBE0's charges and bond orders, in the DFT code (40 atoms): 229 s on 16 vCPUs (AMD EPYC).", "PBE0-D3(BJ) relaxations and vibrations, in the DFT code (13 atoms): 42 s on 4 vCPUs (AMD EPYC).", "single points in four functionals, with PBE0's charges and bond orders, in the DFT code (13 atoms): 39 s on 4 vCPUs (AMD EPYC).", "PBE0-D3(BJ) single points of the two unrelaxed fragments, in the DFT code (40 atoms): 13 s on 16 vCPUs (AMD EPYC)."]}